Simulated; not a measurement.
{"formula": "NbFeNi14", "space_group": "P4/mmm", "property": "Bader charges", "method": {"name": "r²SCAN, with Bader's analysis of the density", "program": "our DFT code", "known_error": "In our tests on over 100 crystals, our DFT code's and VASP's mean charges of an element differed by 0.01 e in the median, and by about 0.3 e at most, in perchlorates, where our DFT code's match a calculation with all the electrons."}, "notes": ["Sites are numbered by element in the order of the structure's list, and are given only where an element's atoms differ by 0.05 e or more.", "A Bader charge is not an oxidation state: in a salt it's usually smaller, and in an alloy it also counts how the atoms share the space.", "Our own script averages the atoms' charges, and gives any maximum of the density on a bond between two like atoms of a non-metal or metalloid to those atoms.", "Electrons between the atoms, as in an electride, count as an atom's unless the density has a maximum there.", "The remaining notes are on the crystal's structure and ground state.", "r²SCAN puts the magnetic metals Cr, Fe and Co too low in energy beside many of their compounds, so one that has been made can seem unstable, most of all where that element is among its competing phases.", "r²SCAN can give a metal moments that are too large, or that the real one lacks, and can choose the wrong order."], "structure": {"cell": {"a": 5.008, "c": 7.028}, "sites": [["Nb", "1a", 0, 0, 0], ["Fe", "1c", 0.5, 0.5, 0], ["Ni", "1b", 0, 0, 0.5], ["Ni", "1d", 0.5, 0.5, 0.5], ["Ni", "2e", 0, 0.5, 0.5], ["Ni", "2f", 0, 0.5, 0], ["Ni", "8r", 0.2534, 0.2534, 0.2557]], "relaxed_in": "r²SCAN", "starting_structure": "a calculated one from the Alexandria database"}, "values": {"mean_charges_e": {"Nb": 1.24, "Fe": 0.59, "Ni": -0.13}, "charges_of_unlike_sites_e": {"Ni1": 0.05, "Ni2": -0.02, "Ni3": -0.03, "Ni4": -0.29, "Ni5": -0.15}, "mean_basin_volumes_Å3": {"Nb": 11.9, "Fe": 10.1, "Ni": 11.0}}, "ground_state": {"method": "r²SCAN", "program": "our DFT code", "energy_above_hull_meV_per_atom": 50, "magnetic_order": "ferromagnetic"}, "run_times": {"this_property": ["Our DFT code, r²SCAN single point with Bader charges (16 atoms, 1,210 k-points, spin-polarised): 2.7 min on 16 vCPUs (Intel Xeon)."]}}